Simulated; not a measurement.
{"formula": "ZnBeSe2", "space_group": "Pna2_1", "property": "second-order optical susceptibility", "method": {"name": "r²SCAN perturbation theory to third order, for the electrons at low frequency with the ions held", "program": "The DFT code, with our own scripts for the figures over directions", "known_error": "In our tests on 17 crystals with gaps over 1.5 eV in r²SCAN, a main entry was typically 15% from the one measured with infrared light and at worst 3 times it, in NaNO₂, and small entries were far rougher."}, "notes": ["The response has local fields but no excitons, and keeps r²SCAN's own gap, which is about 3.2 eV on its k-mesh, though a mesh can miss the band edges.", "d is half of χ⁽²⁾, in Voigt's notation with x, y and z along a, b and c. Symmetry, and Kleinman's at low frequency, gives the entries that aren't listed, and all change sign in the inverted crystal.", "A powder's d is Kurtz and Perry's root mean square over orientations, which ignores phase matching. The largest d is a size, without its sign.", "Miller's ratio is the powder's d over the cube of the mean linear susceptibility.", "The remaining notes are on the crystal's structure and ground state.", "The gap in r²SCAN is typically 20 to 30% too narrow, by our tests."], "values": {"powder_d_pm_per_V": 6.67, "largest_d_with_pump_and_harmonic_polarised_alike_pm_per_V": 14.2, "light_polarised_for_that_d": "along c", "d_pm_per_V": {"d33": -14.2, "d32": 5.72, "d31": 4.68}, "refractive_indices_for_light_polarised": {"along a": 2.419, "along b": 2.443, "along c": 2.46}, "miller_ratio_pm_per_V": 0.055}, "structure": {"cell": {"a": 6.584, "b": 7.651, "c": 6.283}, "sites": [["Zn", "4a", 0.0872, 0.1239, 0], ["Be", "4a", 0.0776, 0.6255, 0.0015], ["Se", "4a", 0.0683, 0.6108, 0.6435], ["Se", "4a", 0.0976, 0.1392, 0.6108]], "relaxed_in": "r²SCAN", "starting_structure": "a calculated one from the Alexandria database"}, "ground_state": {"method": "r²SCAN", "program": "dft", "energy_above_hull_meV_per_atom": 13, "magnetic_order": "none"}, "run_times": {"this_property": ["r²SCAN DFPT Raman tensors and χ⁽²⁾ with their ground state (16 atoms, 18 k-points, 4×4×4 k-mesh for the density and further k-points of its own for the field's response): 6.9 min on 16 vCPUs (AMD EPYC)."]}}